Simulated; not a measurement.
{"material": "amorphous SiO₂/largely crystalline HfO₂ with an oxide layer of 50% Lu and 50% V", "family": "dipole layers between amorphous silica and largely crystalline hafnia", "design": {"dopant": "V", "codopant": "Lu", "share": 50}, "added_cations_1e14_per_cm2": {"Lu": 3.63, "V": 3.63}, "method": "Learned potentials made this structure. NEP89 quenched the two films, and PET-MAD relaxed them, and then, with every mass set to 25 u, melted the middle of the stack at 5000 K, held it at 3200 K for 4.5 ps, cooled it to 1400 K in 9 ps and then to 100 K, and relaxed it. r²SCAN at 500 eV (PAW, Γ point, dipole correction) then relaxed it for up to 12 steps, towards 0.12 eV/Å. Atoms tagged 0 stayed where the potentials put them, and those tagged 2 moved as one body. The undoped stacks' and crystalline oxides' values were calculated beforehand in the DFT code, with the same PAW files. A threshold shift is the vacuum step of a blank, which is the same stack with a layer of HfO₂, less this stack's.", "check_against_measurements": "This method missed its check: for six elements, differences between mean shifts were 0.32 V off, where 0.25 was allowed and predicting no change gives 0.44. That supports a large change's direction, and not its size. The other quantities are unchecked. No measured shift was compared for Lu. No measured shift was compared for V.", "limits": "There is no silicon channel, gate metal or fixed charge, and the layer was put at the interface by hand. The potentials have no explicit long-range electrostatics. PET-MAD's energies favour large dipoles more than r²SCAN's do, so it probably exaggerates differences between layers. The slab's free faces can set its gap. The melt's height is fixed by an assumed volume for each oxide, which the added thickness mostly repeats.", "note": "This is one small glass. Its step scatters from glass to glass by 0.6 to 1.2 V, depending on the layer, so only the mean of many is a prediction. A state's shares are as the DFT code divides it among the atoms, and another division would give other shares.", "zero_of_the_shifts": "The blank only adds HfO₂ to HfO₂, which should shift nothing, yet its vacuum step lies 0.26 ± 0.05 V from that of the stack with no layer, for an unknown cause. So the zero of these shifts is unsure by about that much, and those from the blank were mostly more negative than the measured ones. This layer's mean shift is negative from the blank and positive from the stack with no layer, so the calculation doesn't show which way it moves a threshold.", "threshold_shift_of_all_cells_V": {"mean": -0.132, "standard_error": 0.076, "cells": 128, "mean_from_the_stack_with_no_layer": 0.132}, "r2SCAN": {"vacuum_step_hafnia_less_silica_eV": -2.651, "slab_gap_eV": 1.526, "highest_filled_state_shares": {"O": 0.92, "Si": 0.03, "Hf": 0.0, "V": 0.01, "Lu": 0.04}, "lowest_empty_state_shares": {"O": 0.26, "Si": 0.0, "Hf": 0.01, "V": 0.71, "Lu": 0.02}, "threshold_shift_V": 1.092, "largest_force_left_eV_per_angstrom": 0.084, "dopants": {"Lu": {"effective_coordination_number": 4.44, "oxygen_bond_angstrom": 2.152, "share_of_its_oxygens_on_Si": 0.47, "share_of_its_oxygens_on_Hf": 0.29}, "V": {"effective_coordination_number": 3.8, "oxygen_bond_angstrom": 1.721, "share_of_its_oxygens_on_Si": 0.25, "share_of_its_oxygens_on_Hf": 0.38}}, "Si_O_Si_bridges": 42, "oxygens_on_one_Si": 12, "O_O_bonds": 0}, "structure_from_the_learned_potentials": {"cell_angstrom": [10.5, 10.5, 29.0], "elements": "O O Si O O O O Si Si O O Si O O O Si O O Si Si Si O O Si O O O Si O O Si Si O O O O O Si Si O O O Si Si O O Si O O Si O O O O O O O O O Si O Si Si O O O O Si Si O O Si O Hf O Hf O Hf Hf O O Hf Hf O O O O Hf O O O O O O O Hf O Hf O Hf O Hf O O Hf O O Hf O O O Hf O Hf O O O O O Hf O O O Hf O O O O Hf Hf O Hf Hf Hf O O O Hf O O O O O Hf O V O O O O O O O V O V V O Lu Lu O O O O Lu O O Lu", "tags": "011101000101001110010010000011001100010010101110111010100001101011110111112211121121222211222112111112122111222222221111121112121221121222211222111111111111111111111111", "positions_angstrom": [[2.293, 9.936, 6.978], [6.922, 0.295, 10.496], [4.872, 7.489, 11.815], [3.124, 4.95, 10.79], [10.026, 10.475, 7.183], [9.546, 7.194, 11.645], [7.614, 9.796, 5.874], [3.198, 8.731, 6.383], [0.568, 2.601, 8.451], [8.436, 2.522, 11.64], [9.346, 1.275, 5.086], [3.492, 1.187, 10.571], [1.461, 1.271, 8.458], [9.196, 4.045, 5.218], [7.884, 5.243, 12.373], [6.267, 6.223, 9.598], [5.739, 6.426, 12.661], [6.15, 9.936, 8.03], [1.002, 10.329, 7.877], [8.005, 8.954, 15.786], [3.392, 6.002, 7.26], [3.493, 7.612, 7.536], [9.39, 9.338, 16.596], [0.441, 7.893, 5.583], [5.853, 1.203, 6.068], [0.282, 7.858, 7.225], [1.754, 5.787, 7.326], [6.083, 5.442, 6.525], [7.786, 6.616, 9.978], [4.4, 0.211, 9.699], [0.398, 6.431, 8.035], [9.341, 2.633, 6.007], [5.999, 4.884, 10.532], [3.544, 2.607, 9.873], [2.081, 8.043, 5.311], [0.166, 2.857, 6.909], [4.703, 9.292, 5.902], [3.005, 4.065, 9.471], [6.062, 10.117, 6.413], [10.09, 9.16, 5.002], [3.162, 4.744, 13.521], [6.029, 2.026, 8.529], [2.739, 5.578, 12.246], [9.2, 10.286, 5.778], [0.689, 9.53, 9.249], [1.481, 3.824, 8.989], [0.862, 9.883, 10.795], [9.614, 5.577, 7.439], [0.566, 2.91, 11.822], [6.3, 4.948, 12.182], [9.846, 2.422, 9.469], [6.267, 6.156, 7.968], [3.364, 7.086, 12.151], [4.55, 5.86, 6.058], [2.042, 0.527, 11.008], [10.116, 6.56, 5.071], [7.469, 5.895, 5.752], [5.995, 3.833, 6.529], [8.076, 2.392, 6.986], [5.964, 0.513, 9.24], [1.289, 8.485, 11.452], [9.087, 5.544, 5.863], [9.729, 3.16, 10.942], [3.85, 4.76, 8.229], [10.165, 0.012, 11.698], [1.161, 5.908, 12.15], [5.267, 7.371, 10.226], [0.586, 7.058, 11.193], [6.465, 2.39, 7.011], [9.562, 4.733, 10.548], [0.631, 6.689, 9.592], [8.668, 5.926, 11.151], [6.259, 4.67, 20.328], [8.116, 0.673, 19.926], [4.589, 0.586, 21.989], [8.081, 1.848, 23.568], [1.176, 9.934, 18.395], [1.019, 6.054, 19.84], [2.835, 3.457, 18.61], [6.327, 2.999, 23.996], [4.536, 7.47, 18.343], [6.284, 8.608, 18.685], [9.827, 4.434, 22.465], [6.675, 1.789, 19.165], [4.588, 5.836, 21.983], [9.834, 0.558, 23.942], [1.078, 0.591, 21.984], [4.583, 7.096, 23.565], [4.461, 2.145, 18.345], [5.075, 0.515, 14.441], [9.837, 8.249, 23.995], [8.084, 8.564, 22.181], [4.586, 8.563, 22.176], [3.18, 0.538, 16.467], [6.655, 5.116, 16.45], [4.582, 1.848, 23.568], [2.726, 1.986, 20.075], [4.611, 6.024, 19.877], [7.92, 6.974, 18.002], [6.106, 3.481, 17.949], [6.237, 9.986, 20.364], [1.079, 1.849, 23.566], [6.611, 9.238, 16.623], [1.078, 3.315, 22.175], [1.08, 7.099, 23.561], [2.909, 9.965, 20.308], [1.082, 4.632, 18.37], [9.904, 3.486, 18.158], [6.338, 0.558, 23.939], [4.581, 3.31, 22.173], [2.831, 5.806, 23.927], [9.834, 9.686, 22.468], [8.077, 5.842, 21.984], [2.83, 4.429, 22.462], [8.079, 3.314, 22.177], [1.073, 5.839, 21.981], [6.416, 7.166, 20.073], [2.842, 4.704, 20.296], [8.007, 4.157, 18.532], [10.009, 8.728, 18.551], [2.808, 7.206, 20.207], [2.831, 8.246, 23.993], [9.736, 1.917, 19.546], [4.569, 0.834, 19.875], [9.845, 4.658, 20.257], [6.332, 5.806, 23.941], [9.727, 7.169, 19.867], [6.331, 8.248, 23.998], [2.848, 8.578, 18.784], [6.337, 9.681, 22.47], [8.089, 0.591, 21.986], [1.054, 0.863, 19.786], [8.04, 5.785, 19.869], [6.33, 4.433, 22.467], [1.216, 2.138, 17.875], [9.829, 3.0, 23.995], [2.831, 0.557, 23.935], [8.083, 7.096, 23.569], [2.83, 2.998, 23.993], [2.679, 10.048, 13.524], [9.984, 9.954, 20.323], [1.084, 8.566, 22.171], [9.828, 5.807, 23.937], [2.834, 9.682, 22.468], [4.516, 4.707, 18.311], [9.464, 0.833, 15.496], [8.126, 10.138, 14.65], [5.785, 3.725, 13.039], [5.853, 2.604, 16.194], [4.149, 1.316, 12.08], [2.995, 3.264, 16.48], [1.189, 7.455, 18.266], [9.421, 5.014, 16.591], [8.049, 6.004, 16.51], [8.105, 9.594, 18.746], [4.214, 10.38, 13.126], [2.148, 1.768, 16.12], [9.111, 1.966, 16.718], [4.342, 3.343, 14.45], [8.14, 0.625, 12.126], [5.074, 9.022, 12.378], [9.46, 1.611, 14.002], [4.648, 9.955, 18.376], [0.659, 0.668, 15.555], [0.98, 1.355, 13.039], [8.067, 7.379, 15.351], [2.453, 2.11, 14.419], [5.322, 0.594, 16.549]]}, "structure_after_r2SCAN": {"cell_angstrom": [10.5, 10.5, 29.0], "elements": "O O Si O O O O Si Si O O Si O O O Si O O Si Si Si O O Si O O O Si O O Si Si O O O O O Si Si O O O Si Si O O Si O O Si O O O O O O O O O Si O Si Si O O O O Si Si O O Si O Hf O Hf O Hf Hf O O Hf Hf O O O O Hf O O O O O O O Hf O Hf O Hf O Hf O O Hf O O Hf O O O Hf O Hf O O O O O Hf O O O Hf O O O O Hf Hf O Hf Hf Hf O O O Hf O O O O O Hf O V O O O O O O O V O V V O Lu Lu O O O O Lu O O Lu", "tags": "011101000101001110010010000011001100010010101110111010100001101011110111112211121121222211222112111112122111222222221111121112121221121222211222111111111111111111111111", "positions_angstrom": [[2.293, 9.936, 6.978], [6.895, 0.298, 10.483], [4.894, 7.52, 11.786], [3.129, 4.997, 10.765], [10.026, 10.475, 7.183], [9.559, 7.222, 11.639], [7.614, 9.796, 5.874], [3.198, 8.731, 6.383], [0.568, 2.601, 8.451], [8.406, 2.577, 11.591], [9.346, 1.275, 5.086], [3.486, 1.204, 10.54], [1.461, 1.271, 8.458], [9.196, 4.045, 5.218], [7.906, 5.292, 12.356], [6.284, 6.27, 9.579], [5.739, 6.435, 12.628], [6.15, 9.936, 8.03], [1.002, 10.329, 7.877], [8.02, 9.05, 15.624], [3.392, 6.002, 7.26], [3.493, 7.612, 7.536], [9.398, 9.425, 16.443], [0.441, 7.893, 5.583], [5.853, 1.203, 6.068], [0.282, 7.858, 7.225], [1.754, 5.787, 7.326], [6.083, 5.442, 6.525], [7.791, 6.695, 9.973], [4.378, 0.217, 9.67], [0.398, 6.431, 8.035], [9.341, 2.633, 6.007], [6.034, 4.919, 10.491], [3.544, 2.635, 9.882], [2.081, 8.043, 5.311], [0.166, 2.857, 6.909], [4.703, 9.292, 5.902], [2.995, 4.085, 9.465], [6.062, 10.117, 6.413], [10.09, 9.16, 5.002], [3.21, 4.821, 13.48], [6.029, 2.026, 8.529], [2.757, 5.643, 12.209], [9.2, 10.286, 5.778], [0.692, 9.525, 9.243], [1.471, 3.827, 8.998], [0.853, 9.898, 10.779], [9.614, 5.577, 7.439], [0.544, 2.972, 11.769], [6.332, 4.976, 12.128], [9.83, 2.429, 9.447], [6.267, 6.156, 7.968], [3.378, 7.152, 12.12], [4.55, 5.86, 6.058], [2.035, 0.546, 10.992], [10.116, 6.56, 5.071], [7.469, 5.895, 5.752], [5.995, 3.833, 6.529], [8.076, 2.392, 6.986], [5.946, 0.519, 9.222], [1.286, 8.519, 11.462], [9.087, 5.544, 5.863], [9.701, 3.202, 10.893], [3.85, 4.76, 8.229], [10.157, 0.051, 11.665], [1.177, 5.953, 12.148], [5.272, 7.407, 10.2], [0.594, 7.091, 11.182], [6.465, 2.39, 7.011], [9.538, 4.772, 10.488], [0.644, 6.704, 9.59], [8.675, 5.972, 11.12], [6.262, 4.788, 20.158], [8.128, 0.796, 19.752], [4.594, 0.724, 21.82], [8.086, 1.986, 23.398], [1.177, 10.045, 18.232], [1.028, 6.178, 19.671], [2.837, 3.572, 18.458], [6.332, 3.137, 23.827], [4.55, 7.59, 18.19], [6.302, 8.728, 18.525], [9.832, 4.571, 22.296], [6.734, 1.889, 18.906], [4.593, 5.974, 21.814], [9.838, 0.695, 23.773], [1.082, 0.729, 21.815], [4.588, 7.233, 23.396], [4.486, 2.289, 18.234], [5.142, 0.583, 14.374], [9.841, 8.386, 23.826], [8.089, 8.702, 22.012], [4.59, 8.7, 22.007], [3.208, 0.664, 16.377], [6.658, 5.244, 16.31], [4.586, 1.986, 23.399], [2.717, 2.103, 19.929], [4.612, 6.149, 19.702], [7.95, 7.104, 17.833], [6.12, 3.627, 17.795], [6.244, 10.122, 20.203], [1.083, 1.986, 23.397], [6.642, 9.347, 16.479], [1.082, 3.453, 22.006], [1.085, 7.237, 23.392], [2.918, 10.083, 20.136], [1.086, 4.748, 18.218], [9.907, 3.607, 18.004], [6.342, 0.695, 23.77], [4.585, 3.448, 22.004], [2.835, 5.944, 23.758], [9.838, 9.823, 22.299], [8.081, 5.979, 21.815], [2.834, 4.567, 22.293], [8.083, 3.452, 22.008], [1.077, 5.977, 21.812], [6.432, 7.288, 19.908], [2.847, 4.836, 20.14], [8.023, 4.305, 18.374], [10.016, 8.836, 18.381], [2.815, 7.34, 20.04], [2.836, 8.384, 23.824], [9.737, 2.051, 19.412], [4.549, 0.94, 19.716], [9.853, 4.786, 20.104], [6.336, 5.944, 23.772], [9.731, 7.289, 19.711], [6.336, 8.385, 23.829], [2.854, 8.693, 18.605], [6.341, 9.819, 22.301], [8.094, 0.728, 21.817], [1.046, 0.986, 19.609], [8.055, 5.921, 19.698], [6.334, 4.57, 22.298], [1.209, 2.241, 17.751], [9.833, 3.138, 23.826], [2.836, 0.694, 23.766], [8.087, 7.234, 23.4], [2.834, 3.135, 23.824], [2.735, 10.053, 13.51], [9.989, 10.079, 20.159], [1.088, 8.703, 22.002], [9.832, 5.945, 23.768], [2.839, 9.819, 22.299], [4.508, 4.837, 18.15], [9.468, 0.939, 15.38], [8.145, 10.24, 14.499], [5.83, 3.73, 12.954], [5.858, 2.737, 16.06], [4.152, 1.329, 12.045], [2.972, 3.368, 16.355], [1.194, 7.563, 18.112], [9.437, 5.126, 16.424], [8.065, 6.111, 16.346], [8.12, 9.707, 18.599], [4.256, 10.399, 13.091], [2.149, 1.858, 15.994], [9.104, 2.06, 16.612], [4.368, 3.357, 14.327], [8.11, 0.67, 12.094], [5.135, 9.048, 12.358], [9.477, 1.744, 13.916], [4.664, 10.066, 18.223], [0.664, 0.756, 15.475], [0.982, 1.405, 12.938], [8.07, 7.48, 15.181], [2.459, 2.169, 14.303], [5.371, 0.727, 16.449]]}, "run_times": ["melt and quench of 2 cells with the learned potential PET-MAD, 64 runs (168 atoms): 2,407 to 5,410 s each on 4 vCPUs (AMD EPYC, Intel Xeon).", "r²SCAN relaxation, 128 runs (168 atoms): 108 to 1,601 s each on 16 vCPUs (AMD EPYC, Intel Xeon).", "HSE06 single point, 4 runs (168 atoms): 664 to 1,218 s each on 16 vCPUs (AMD EPYC, Intel Xeon)."]}